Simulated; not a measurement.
{"formula": "La5Sc4Ag4", "space_group": "I4/m", "property": "electric field gradients and quadrupole couplings", "method": {"name": "r²SCAN", "program": "dft", "known_error": "In our tests on 74 crystals, none a known magnet or with a U, 83 quadrupole couplings lay typically 10% from the measured ones, but small ones can be far off, and in four salts with nearly degenerate d orbitals Fe's Mössbauer splittings were mostly 1.6 to 3 times too large."}, "notes": ["The gradients are for atoms at rest. Vzz is the tensor's principal value of largest size. A coupling is the size of eQVzz/h, for the isotope's tabulated quadrupole moment Q (Stone, IAEA, INDC(NDS)-0833, 2021). A site's number counts its element's sites in the structure's order.", "The gradients are those of the magnetic state, whose order, uneven filling of the orbitals or slight distortion can give a site a gradient or an asymmetry that the structure's symmetry forbids. Where it makes a site's atoms differ, the largest is given. An NQR line leaves out the hyperfine field of that order, which would split it."], "caution": "Some of these results are doubtful; see the notes after them.", "values": {"sites": {"La1": {"Vzz_1e21_V_per_m2": 9.24, "asymmetry": 0.0, "isotope": "139La", "quadrupole_coupling_size_MHz": 46.0, "highest_NQR_line_MHz": 9.86}, "La2": {"Vzz_1e21_V_per_m2": 9.13, "asymmetry": 0.28, "isotope": "139La", "quadrupole_coupling_size_MHz": 45.5, "highest_NQR_line_MHz": 9.67}, "Sc": {"Vzz_1e21_V_per_m2": 2.19, "asymmetry": 0.23, "Vzz_axis": "at right angles to c", "isotope": "45Sc", "quadrupole_coupling_size_MHz": 11.6, "highest_NQR_line_MHz": 2.48}, "Ag": {"Vzz_1e21_V_per_m2": -8.98, "asymmetry": 0.93}}}, "structure": {"cell": {"a": 12.087, "c": 4.997}, "sites": [["La", "2a", 0, 0, 0], ["La", "8h", 0.3023, 0.3728, 0], ["Sc", "8h", 0.0954, 0.5864, 0], ["Ag", "8h", 0.0717, 0.2576, 0]], "relaxed_in": "r²SCAN", "starting_structure": "a calculated one from the Alexandria database"}, "ground_state": {"method": "r²SCAN", "program": "dft", "energy_above_hull_meV_per_atom": 48, "magnetic_order": "ferromagnetic"}, "notes_on_the_results": {"notes": ["At La1, La2 and Ag, a coarser mesh of k-points may change the gradient by up to a quarter, or by 0.04 × 10²¹ V/m² where it is small.", "Where the asymmetry is near 1, Vzz's sign and axis say little.", "The remaining notes are on the crystal's structure and ground state.", "DFT often gives a metal weak moments that the real one lacks, so this one's may not be real."]}, "run_times": {"this_property": ["r²SCAN single point with electric field gradients, with its SCF unconverged, 2 runs (13 atoms, 648 k-points, spin-polarised): 5.4 to 11 min each on 16 vCPUs.", "r²SCAN single point with electric field gradients (13 atoms, 648 k-points, spin-polarised): 6.5 min on 32 vCPUs (AMD EPYC).", "r²SCAN single point with electric field gradients (13 atoms, 320 k-points, spin-polarised): 5.9 min on 16 vCPUs (AMD EPYC).", "Together these used 9.5 vCPU-hours."]}}